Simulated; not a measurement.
{"formula": "SnGeO3", "space_group": "R-3", "property": "dielectric response", "method": {"name": "r²SCAN perturbation theory for the field, and r²SCAN+rVV10 finite displacements for the vibrations, at 0 K", "program": "dft", "known_error": "In our tests against measurements, in r²SCAN, electronic permittivities of main-group and closed-shell compounds were typically 4% too high (65 crystals), and static ones under 20 were 4% off (85, mostly measured at room temperature)."}, "notes": ["The indices and the reflectance, at normal incidence, hold well below the gap and above the vibrations, and the polarisability is by Clausius and Mossotti's relation. A single permittivity is a mean over directions, and the single index and the reflectance follow from the mean electronic permittivity. The principal indices are listed lowest first, and the birefringence is their spread.", "Tensors have x along a and y in the plane of a and b, and a Born tensor is that of the atom at its site's listed position, with a row for each direction of the field.", "The listed frequencies are harmonic, at Γ and transverse, with each degenerate set given once. Stability away from Γ wasn't calculated.", "The values leave out spin–orbit coupling.", "The remaining notes are on the crystal's structure and ground state.", "The gap in r²SCAN+rVV10 is typically 20 to 30% too narrow, by our tests."], "caution": "The crystal's structure or ground state is in some doubt; see the notes after the results.", "values": {"static_permittivity": 9.81, "electronic_permittivity": 4.43, "ionic_permittivity": 5.38, "refractive_index": 2.1, "principal_refractive_indices": [2.064, 2.125, 2.125], "birefringence": 0.061, "reflectance_below_the_gap": 0.127, "electronic_polarisability_Å3_per_formula_unit": 9.3, "static_permittivity_tensor": [[10.4, 0, 0], [0, 10.4, 0], [0, 0, 8.63]], "electronic_permittivity_tensor": [[4.52, 0, 0], [0, 4.52, 0], [0, 0, 4.26]], "born_charges_e": [{"site": "Sn", "mean": 2.75, "tensor": [[2.63, 0.03, 0], [-0.03, 2.63, 0], [0, 0, 3.0]]}, {"site": "Ge", "mean": 4.05, "tensor": [[4.34, 0.05, 0], [-0.05, 4.34, 0], [0, 0, 3.46]]}, {"site": "O", "mean": -2.27, "tensor": [[-2.15, 0.28, -0.54], [0.33, -2.5, 1.16], [-0.44, 0.86, -2.16]]}], "infrared_active_frequencies_cm-1": [179, 189, 334, 385, 498, 556, 583, 662], "permittivity_that_each_adds": [0.73, 0.67, 1.03, 0.01, 2.1, 0.05, 0.78, 0.0], "other_optical_frequencies_cm-1": [119, 180, 190, 249, 369, 397, 486, 601, 695, 730], "highest_polar_longitudinal_frequency_cm-1": 730}, "structure": {"cell": {"a": 4.924, "c": 20.861}, "sites": [["Sn", "6c", 0, 0, 0.1055], ["Ge", "6c", 0, 0, 0.3332], ["O", "18f", 0.0005, 0.3638, 0.0499]], "relaxed_in": "r²SCAN+rVV10", "starting_structure": "a calculated one from the Open Quantum Materials Database"}, "ground_state": {"method": "r²SCAN+rVV10", "program": "dft", "energy_above_hull_meV_per_atom": 22, "magnetic_order": "none"}, "notes_on_the_results": {"notes": ["Of the 5.38 that the ions add to the mean permittivity, 2.10 comes from the vibration at 498 cm⁻¹ (kinetic energy 87% O and 12% Ge), 1.03 from that at 334 cm⁻¹ (78% O and 21% Ge) and 0.78 from that at 583 cm⁻¹ (71% O and 29% Ge). The lowest vibration that adds 0.1 or more is at 179 cm⁻¹ (49% Sn, 33% Ge and 18% O), and adds 0.73. The polar vibrations' mean frequency, weighted by what each adds and taken over inverse squares, is 295 cm⁻¹.", "The lowest optical vibration's kinetic energy is 98% Sn, and the highest one's 98% O.", "The structure's symmetry forbids piezoelectricity.", "The remaining notes are on the crystal's structure and ground state.", "Only estimates put some other structures of this formula higher, so one may still be lower. They rest partly on a stored DFT result in the DFT code's r²SCAN, shifted by a fit to the scale of the DFT code's r²SCAN+rVV10, and partly on structures that a learned potential relaxed, and DFT didn't."]}, "run_times": {"this_property": ["r²SCAN+rVV10 finite-difference Γ-point phonons with their ground state (10 atoms, 81 k-points): 31 s on 16 vCPUs (AMD EPYC).", "r²SCAN DFPT permittivity and Born charges with their ground state (10 atoms, 81 k-points, further k-points of its own for the field's response): 12 s on 16 vCPUs (AMD EPYC).", "Together these used 11 vCPU-minutes."]}}